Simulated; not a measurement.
{"formula": "CsRbHCl", "space_group": "R3m", "property": "spin–orbit splittings at the band edges", "method": {"name": "r²SCAN with spin–orbit coupling", "program": "dft", "known_error": "In our tests on 11 semiconductors with no atom heavier than tellurium, r²SCAN's split-off energies were typically 5% under the measured ones (in Carrier and Wei, arXiv:cond-mat/0403409), while its gaps are usually too narrow, and its spin splittings have had only one test against measurement (Sakano et al., arXiv:1205.3005)."}, "notes": ["The bands, and so the gap, were made self-consistent with spin–orbit coupling, with no atom moved.", "Coordinates of k are in the reciprocal axes of the conventional cell.", "The remaining notes are on the crystal's structure and ground state.", "The gap in r²SCAN+rVV10 is typically 20 to 30% too narrow, by our tests."], "values": {"r²SCAN_gap_without_the_coupling_eV": 3.68, "r²SCAN_gap_with_the_coupling_eV": 3.67, "valence_top_at": "near k = (0.29, 0.29, 1.5)", "conduction_bottom_at": "zone-boundary point k = (0, 0, 1.5)", "valence_spin_splitting_meV": 31, "conduction_spin_splitting_meV": 0, "conduction_spin_splitting_coefficient_α_eV_Å": "under 0.05"}, "structure": {"cell": {"a": 4.533, "c": 22.619}, "sites": [["Cs", "3a", 0, 0, 0], ["Rb", "3a", 0, 0, 0.4842], ["H", "3a", 0, 0, 0.7467], ["Cl", "3a", 0, 0, 0.2364]], "relaxed_in": "r²SCAN+rVV10", "starting_structure": "a calculated one from the Alexandria database"}, "ground_state": {"method": "r²SCAN+rVV10", "program": "dft", "energy_above_hull_meV_per_atom": 35, "magnetic_order": "none"}, "notes_on_the_results": {"notes": ["Without the coupling, neither edge is a threefold level that lies clear of the other bands, so no split-off energy is given.", "Spins at the valence edge: the band's two branches lie 31 meV apart. The edge is a valley away from the k-points at which time reversal makes them meet, so it has no linear coefficient. Of such points the band comes nearest to the edge at the zone-boundary point k = (0.5, 0, 0.5), 32 meV lower, near which its branches part by 2αk, with α of 0.06 eV Å across [1 0 −3] and next to nothing along it.", "Spins at the conduction edge: the band's two branches lie within 1 meV of each other. Near the zone-boundary point k = (0, 0, 1.5) they have no splitting that is linear in k, or one with a coefficient under 0.05 eV Å. The fit gives about 0.034, which is too small to be resolved here."]}, "run_times": {"this_property": ["r²SCAN single point, 2 runs (4 atoms): 5 s (64 k-points) and 6 s (256 k-points) on 4 vCPUs (Intel Xeon).", "r²SCAN single point with band energies, 3 runs (4 atoms, 64 k-points): from 5 s (bands at 7 k-points) to 9 s (bands at 69 k-points) on 4 vCPUs (Intel Xeon), summing to 21 s.", "r²SCAN+SOC single point with band energies (4 atoms, 64 k-points, with a search for the band edges over many further k-points): 5 s on 16 vCPUs (Intel Xeon).", "Together these used 3.5 vCPU-minutes."]}}